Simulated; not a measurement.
{"formula": "SiO2", "space_group": "P4_32_12", "property": "electric field gradients and quadrupole couplings", "method": {"name": "r²SCAN", "program": "dft", "known_error": "In our tests on 74 crystals, 83 quadrupole couplings of various elements lay typically 10% from the measured ones, and within 25% four times in five, though small ones can be far off."}, "notes": ["The gradients are for atoms at rest. Vzz is the tensor's principal value of largest size. A coupling is the size of eQVzz/h, for the isotope's tabulated quadrupole moment Q (Stone, IAEA, INDC(NDS)-0833, 2021). A site's number counts its element's sites in the structure's order.", "The remaining notes are on the crystal's structure and ground state.", "A real form can lie above another if it is made at high pressure or temperature. DFT can also misrank two forms, as r²SCAN puts rutile above anatase, and hcp Co above bcc.", "The gap in r²SCAN is typically 20 to 30% too narrow, by our tests."], "caution": "The crystal's structure or ground state is in some doubt; see the notes after the results.", "values": {"sites": {"Si1": {"Vzz_1e21_V_per_m2": 0.84, "asymmetry": 0.11}, "Si2": {"Vzz_1e21_V_per_m2": -0.74, "asymmetry": 0.69}, "O1": {"Vzz_1e21_V_per_m2": 9.51, "asymmetry": 0.11, "Vzz_axis": "at 14° to its shortest bond (to Si)", "isotope": "17O", "quadrupole_coupling_size_MHz": 5.89, "highest_NQR_line_MHz": 1.76}, "O2": {"Vzz_1e21_V_per_m2": 9.37, "asymmetry": 0.15, "Vzz_axis": "at right angles to c", "isotope": "17O", "quadrupole_coupling_size_MHz": 5.8, "highest_NQR_line_MHz": 1.73}, "O3": {"Vzz_1e21_V_per_m2": 9.66, "asymmetry": 0.05, "Vzz_axis": "towards a neighbouring Si", "isotope": "17O", "quadrupole_coupling_size_MHz": 5.98, "highest_NQR_line_MHz": 1.79}}}, "structure": {"cell": {"a": 7.527, "c": 8.645}, "sites": [["Si", "4a", 0.085, 0.085, 0], ["Si", "8b", 0.1194, 0.6749, 0.999], ["O", "8b", 0.0576, 0.3753, 0.404], ["O", "8b", 0.1191, 0.8836, 0.4521], ["O", "8b", 0.1359, 0.2057, 0.1469]], "relaxed_in": "r²SCAN", "starting_structure": "a measured one from the Crystallography Open Database"}, "ground_state": {"method": "r²SCAN", "program": "dft", "energy_above_hull_meV_per_atom": 11, "magnetic_order": "none"}, "notes_on_the_results": {"notes": ["By Löwdin's projections, O1's p orbital along the axis of Vzz holds 1.59 electrons, and the two across it 1.82 each on average; O2's p orbital along the axis of Vzz holds 1.59 electrons, and the two across it 1.82 each on average; O3's p orbital along the axis of Vzz holds 1.60 electrons, and the two across it 1.82 each on average. These counts move charge from anions to cations, so they compare only between sites with like neighbours, and to about 0.03 electron. They can explain a change of tens of percent in a gradient, but no smaller one.", "The remaining notes are on the crystal's structure and ground state.", "The crystal lies 11 meV per atom above another structure of this formula, a measured one (COD 9005017) in space group P3_221."]}, "run_times": {"this_property": ["r²SCAN single point with electric field gradients (36 atoms, 5×5×5 k-mesh): 8 s on 16 vCPUs (AMD EPYC).", "r²SCAN single point (36 atoms, 5×5×5 k-mesh): 32 s on 16 vCPUs (AMD EPYC).", "Together these used 11 vCPU-minutes."]}}